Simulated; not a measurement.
{"formula": "NbMn2Co3", "space_group": "Cmmm", "property": "orbital make-up of the electronic states", "method": {"name": "r²SCAN, with Löwdin's projections of the states", "program": "our DFT code", "known_error": "In our tests on 61 crystals, our DFT code and VASP agreed within 0.05 eV on a centre and 1 point on a share nine times in ten, but another choice of orbitals often changes a share by 10 to 60% of itself, and typically moves a centre by 0.1 eV, or by 0.3 for an early metal's d and 0.7 for a metal's p."}, "notes": ["Our DFT code projects the states on free atoms' orbitals, made orthogonal by Löwdin's method, and our own script averages over energy, so counts and shares are approximate.", "A shell's centre is the mean energy of the middle 80% of its filled states, over all its element's atoms, and its marks are the means around their 10% and 90% points. Its count includes its share of the bonds, so a formally empty shell has one too.", "Energies are from the Fermi level, and states are counted down to −12 eV, or −17 for Nb 4d. A shell may have gaps between its marks, so its centre is a mean and needn't be a level. Weight in a distant band can pull a mark far out, and the centre too.", "Densities of states are of both spins, and are converged to about 5%, except beside narrow peaks and in dips. Those at the Fermi level are averaged over about 0.1 eV, so beside a steep edge they take in its tail.", "The rest of the states lies in shells that aren't named, such as most elements' outer s, or in no orbital, as between the atoms. Most metals' empty p shells aren't projected on, so their neighbours' counts and shares take in part of that weight.", "The remaining notes are on the crystal's structure and ground state.", "r²SCAN puts the magnetic metals Cr, Fe and Co too low in energy beside many of their compounds, so one that has been made can seem unstable, most of all where that element is among its competing phases.", "r²SCAN can give a metal moments that are too large, or that the real one lacks, and can choose the wrong order.", "r²SCAN's large moments on Mn made several metals' volumes over 5% too large in our tests."], "structure": {"cell": {"a": 4.181, "b": 12.527, "c": 5.854}, "sites": [["Nb", "4i", 0, 0.3394, 0], ["Mn", "2a", 0, 0, 0], ["Mn", "2d", 0, 0, 0.5], ["Mn", "4j", 0, 0.3319, 0.5], ["Co", "4l", 0, 0.5, 0.2571], ["Co", "8n", 0, 0.1671, 0.2524]], "relaxed_in": "r²SCAN", "starting_structure": "a calculated one from the Alexandria database"}, "values": {"filled_shells": {"Nb 4d": {"electrons_per_atom": 4.4, "centre_eV": -3.04, "lower_mark_eV": -4.8, "upper_mark_eV": -1.0}, "Mn 3d": {"electrons_per_atom": 5.7, "centre_eV": -2.37, "lower_mark_eV": -4.3, "upper_mark_eV": -0.9}, "Co 3d": {"electrons_per_atom": 7.8, "centre_eV": -2.19, "lower_mark_eV": -4.0, "upper_mark_eV": -1.0}}, "states_at_the_fermi_level_per_eV_per_atom": 0.36, "mean_states_per_eV_per_atom_in_ranges_from_the_fermi_level": {"−1.5 to 0 eV": 1.33, "−0.3 to 0 eV": 0.34, "0 to 0.3 eV": 0.35, "0 to 1.5 eV": 0.49}, "shares_at_the_fermi_level_percent": {"Co 3d": 26, "Nb 4d": 26, "Mn 3d": 20, "the rest": 29}, "states_at_the_fermi_level_per_eV_per_atom_of_its_element": {"Nb 4d": 0.55, "Mn 3d": 0.22, "Co 3d": 0.19}}, "ground_state": {"method": "r²SCAN", "program": "our DFT code", "energy_above_hull_meV_per_atom": 20, "magnetic_order": "ferromagnetic"}, "notes_on_the_results": {"notes": ["Within 1.5 eV of the Fermi level the density of states, per eV and atom and averaged over about 0.1 eV, is highest (2.43) at the lower end of that range. Within 1.5 eV of the Fermi level it is lowest (0.33) at −0.15 eV."]}, "run_times": {"this_property": ["Our DFT code, r²SCAN single point with density of states (12 atoms, 486 k-points, 3,179-point k-mesh for the density of states, spin-polarised): 2.6 min on 16 vCPUs (Intel Xeon)."]}}